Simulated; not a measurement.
{"formula": "La3PtCu", "space_group": "C2/m", "property": "orbital make-up of the electronic states", "method": {"name": "r²SCAN, with Löwdin's projections of the states", "program": "our DFT code", "known_error": "In our tests on 61 crystals, our DFT code and VASP agreed within 0.05 eV on a centre and 1 point on a share nine times in ten, but another choice of orbitals often changes a share by 10 to 60% of itself, and typically moves a centre by 0.1 eV, or by 0.3 for an early metal's d and 0.7 for a metal's p."}, "notes": ["Our DFT code projects the states on free atoms' orbitals, made orthogonal by Löwdin's method, and our own script averages over energy, so counts and shares are approximate.", "A shell's centre is the mean energy of the middle 80% of its filled states, over all its element's atoms, and its marks are the means around their 10% and 90% points. Its count includes its share of the bonds, so a formally empty shell has one too.", "Energies are from the Fermi level, and states are counted down to −12 eV, or −17 for La 5d. A shell may have gaps between its marks, so its centre is a mean and needn't be a level. Weight in a distant band can pull a mark far out, and the centre too.", "Densities of states are of both spins, and are converged to about 5%, except beside narrow peaks and in dips. Those at the Fermi level are averaged over about 0.1 eV, so beside a steep edge they take in its tail.", "The rest of the states lies in shells that aren't named, such as most elements' outer s, or in no orbital, as between the atoms. Most metals' empty p shells aren't projected on, so their neighbours' counts and shares take in part of that weight.", "The d shell of La is wide enough to take in part of the neighbours' states, so its weight in the filled states and at the Fermi level can be too high.", "The f shell of La is empty in the free atom, so its count is mixed in from other states, and its weight in the filled states and at the Fermi level depends much on the projection.", "These states are calculated without spin–orbit coupling, which would split Pt 5d."], "caution": "The crystal's structure or ground state is in some doubt; see the notes after the results.", "structure": {"cell": {"a": 20.572, "b": 4.044, "c": 6.983, "beta": 99.85}, "sites": [["La", "4i", 0.0078, 0, 0.2506], ["La", "4i", 0.1802, 0, 0.1165], ["La", "4i", 0.3655, 0, 0.398], ["Pt", "4i", 0.4221, 0, 0.9804], ["Cu", "4i", 0.2383, 0, 0.5942]], "relaxed_in": "r²SCAN", "starting_structure": "a calculated one from the Alexandria database"}, "values": {"filled_shells": {"La 5d": {"electrons_per_atom": 2.2, "centre_eV": -1.68, "lower_mark_eV": -4.1, "upper_mark_eV": -0.2}, "La 4f": {"electrons_per_atom": 0.1, "centre_eV": -1.8, "lower_mark_eV": -3.9, "upper_mark_eV": -0.2}, "Pt 5d": {"electrons_per_atom": 8.9, "centre_eV": -3.54, "lower_mark_eV": -4.2, "upper_mark_eV": -2.9}, "Cu 3d": {"electrons_per_atom": 9.7, "centre_eV": -3.24, "lower_mark_eV": -3.8, "upper_mark_eV": -2.6}}, "states_at_the_fermi_level_per_eV_per_atom": 0.86, "mean_states_per_eV_per_atom_in_ranges_from_the_fermi_level": {"−1.5 to 0 eV": 0.76, "−0.3 to 0 eV": 0.92, "0 to 0.3 eV": 0.83, "0 to 1.5 eV": 1.26}, "shares_at_the_fermi_level_percent": {"La 5d": 70, "La 4f": 7, "Pt 5d": 4, "Cu 3d": 2, "the rest": 18}, "states_at_the_fermi_level_per_eV_per_atom_of_its_element": {"La 5d": 1.01, "La 4f": 0.099, "Pt 5d": 0.15, "Cu 3d": 0.068}}, "ground_state": {"method": "r²SCAN", "program": "our DFT code", "energy_above_hull_meV_per_atom": 70, "magnetic_order": "ferromagnetic", "kind_of_order_is_decided_in_this_method": false}, "notes_on_the_results": {"notes": ["Within 1.5 eV of the Fermi level the density of states, per eV and atom and averaged over about 0.1 eV, is highest (1.60) at +1.00 eV. Within 1.5 eV of the Fermi level it is lowest (0.31) at the lower end of that range.", "The remaining notes are on the crystal's structure and ground state.", "The magnetic order is undecided, since the lowest states are too close to rank with confidence. DFT often gives a metal weak moments that the real one lacks, so this one's may not be real."]}, "run_times": {"this_property": ["Our DFT code, r²SCAN single point with density of states (10 atoms, 405 k-points, 2,890-point k-mesh for the density of states, spin-polarised): 5.1 min on 16 vCPUs (AMD EPYC)."]}}